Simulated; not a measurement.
{"fragment": "Mo(NH2)Br4", "formula": "MoH2NBr4", "face": "β-Mo₂N(001)", "about": "Part of a network of reactions for the thermal atomic layer deposition of Mo2N on itself. The slab was cut from the crystal at rev-vdW-DF2's lattice (a = 4.244, c = 7.987 Å), and is 10.3 Å thick, with its lowest 67% of atoms held and Mo and N outermost. In rev-vdW-DF2 it had the lowest surface energy of 12 endings with the film's own formula, of 8 low-index faces that aren't polar, each in its smallest cell. In rev-vdW-DF2's tests of this slab with Cl, CO and an adatom, a finer k-mesh than the energies' moved an energy of adsorption by up to 0.03 eV (1.3%), a wider cell (where the site was the same) by 0.01 eV (0.4%), and more held layers by 0.01 eV (0.6%), where the percentages are of those energies' mean size. In rev-vdW-DF2 3.5% of the bulk crystal's phonon modes are imaginary, down to 125i cm⁻¹, so it may distort, though this slab didn't. By that functional's static energies this ending would take up more N wherever the film is stable, so a lone fragment here binds to a face that would probably be partly covered. Vibrations are taken on a rigid slab, so by the reduced mass the stretch of a bond to one of its N, other than H's, can be a quarter or more too low. The film is taken to be this form of the crystal, though it may grow in another, or be amorphous.", "method": "Plane-wave PAW DFT. rev-vdW-DF2 made the structures and vibrations, from starts that learned potentials proposed, and r²SCAN+rVV10, optB88-vdW and RPBE are single points on those structures. optB88-vdW is close kin to rev-vdW-DF2, so their agreement shows little, and RPBE has no dispersion, so it binds large fragments too weakly. A star marks what is adsorbed. Each fragment is alone in its cell on a clean face, where a film that grows is crowded and rough. Energies are electronic, with no zero-point energy unless they say so. The slab is Mo72N36, with its lowest 72 atoms held, in a cell of 1.08 nm² by 27.5 Å, with a dipole correction. Its k-mesh is 2×2 shifted for structures and 3×3 shifted for energies, which are extrapolated from a Gaussian smearing of 0.2 eV. Each energy had a search for lower electronic states. rev-vdW-DF2's also tested for a magnet, and the other methods have spin only where it found one. Free molecules and solids were relaxed in rev-vdW-DF2 too, in cells and meshes of their own, and each method has one cutoff for them and the slab. Atoms count as bonded within 1.22 times the sum of their covalent radii plus 0.1 Å, and hollows of different stacking aren't told apart. Wavenumbers are with the slab held still, so by the reduced mass the stretch of a bond to one of its atoms is too low, by up to about half where that atom is much the lighter.", "search": "The learned potential PET-MAD relaxed 112 starts, which were made by docking it at random sites. It then tried 96 changes to the lowest. Another learned potential relaxed 144 more starts. DFT relaxed 5 of the proposed structures.", "known_errors": ["Against 9 binding energies of H, O and small molecules on Ru, Rh and Ir, derived from measurements, the mean absolute error was 0.33 eV (29% of the mean size) in rev-vdW-DF2, 0.49 (43%) in r²SCAN+rVV10, 0.33 (29%) in optB88-vdW and 0.29 (25%) in RPBE. In rev-vdW-DF2, all of them were too strong. RPBE's error is mostly that of NH₃ and two alkanes, which it binds too weakly or not at all. In rev-vdW-DF2, 7 differences between them of over 0.2 eV (0.61 on average) were 25% off, and 100% had the right sign. So rev-vdW-DF2 missed our pass mark (0.2 eV and 25%, with differences under 50% off and 85% right in sign). Trends between faces are barely tested. No measured case had a halogen, a precursor or a large ligand, or was on Mo or a compound.", "In all 26 whole reactions that were checked against tabulated enthalpies (of metal halides, carbonyls and RuO₄), all four methods put the way from the gaseous precursor to the film too far uphill, by a mean 1.6 to 1.9 eV a molecule (47% to 57% of the mean size). Their spread doesn't show this error, and how it's shared among the steps is unknown.", "A random 75 early fragments were searched again, about three times as hard and from another seed. In rev-vdW-DF2 that found a state over 0.1 eV lower (3% of a mean formation energy) in 6 of them, by at most 0.8 eV. The larger ones among them had had about 50 to 65 starts on PET-MAD, where later ones have 112."], "first_starts_that_became_something_else_on_PET-MAD": {"Mo(NH2)Br3* + Br*": 62, "Mo(NH2)Br2* + 2 Br*": 18, "Mo(NH2)Br* + 3 Br*": 2, "Mo(NH2)* + 4 Br*": 1, "others": 2}, "formation_energy_eV": {"reaction": "Mo(solid) + 4 HBr(g) + NH3(g) → Mo(NH2)Br4* + 2.5 H2(g)", "rev-vdW-DF2": -7.61, "r²SCAN+rVV10": -8.52, "optB88-vdW": -7.95, "RPBE": -5.25, "range": "3.27 eV, 45% of their mean size (0.91 eV without RPBE)", "signs": "agree"}, "in_rev-vdW-DF2": {"bonded": "Mo to 4 Mo; Br to 1 Mo (×3); N to 1 Mo", "bonds_to_the_slab_Å": {"Mo1–Mo(s)": [2.93, 2.93, 2.98, 2.99], "Br2–Mo(s)": [2.58], "Br3–Mo(s)": [2.57], "Br4–Mo(s)": [2.57], "N6–Mo(s)": [2.12]}, "own_bonds_Å": {"Mo1–Br2": 2.65, "Mo1–Br3": 2.62, "Mo1–Br4": 2.61, "Mo1–Br5": 2.58, "Mo1–N6": 2.1, "N6–H7": 1.03, "N6–H8": 1.03}, "bader_charge_e": -1.18, "bader_charges_e": {"Mo1": 1.1, "Br2": -0.47, "Br3": -0.45, "Br4": -0.45, "Br5": -0.5, "N6": -1.14, "H7": 0.37, "H8": 0.37}, "work_function_eV": {"clean": 4.15, "with_it": 5.25}, "d_band_centre_of_the_bonded_atoms_when_clean_eV": -0.3, "moment_of_the_cell_μB": 0.86, "largest_move_of_a_slab_atom_Å": 0.15, "wavenumbers_cm-1": "40 43 59 69 83 102 103 112 129 151 164 178 184 204 219 231 446 516 621 764 808 1495 3323 3398", "poses_and_their_eV_above_it_on_the_structures_mesh": [["Mo to 4 Mo; Br to 1 Mo (×3); N to 1 Mo", 0.0], ["Mo to 3 Mo and 1 N; Br to 2 Mo (×3); N to 1 Mo", 0.18]], "structure_Å": "Mo1 0.00 0.00 1.88; Br2 -1.87 -1.84 2.24; Br3 1.84 -1.81 2.30; Br4 -1.80 1.84 2.30; Br5 0.14 0.14 4.46; N6 1.49 1.47 1.89; H7 2.36 1.16 2.36; H8 1.19 2.34 2.36; Mo(s) -1.47 -1.46 -0.28; Mo(s) 1.49 1.48 -0.23; Mo(s) -1.40 1.49 -0.21; Mo(s) 1.48 -1.42 -0.21"}, "doubts": ["Some of these results are doubtful; see the notes after them."], "notes_on_the_results": {"doubts": ["It has a moment in r²SCAN+rVV10 that differs from rev-vdW-DF2's by over 2 μB, so that energy may include the slab's own magnetism."]}, "run_times": ["a search for a fragment's poses with the learned potential PET-MAD (116 atoms): 694 s on 16 vCPUs (AMD EPYC).", "relaxations with a learned potential, and not DFT (116 atoms): 24 s on one shared H100.", "rev-vdW-DF2 relaxation of a slab, 6 runs (108 to 116 atoms): 56 to 521 s each on 16 vCPUs (AMD EPYC, Intel Xeon).", "rev-vdW-DF2 single point on a slab, with a search for lower electronic states, 2 runs (108 atoms): 31 to 1,487 s each on 16 vCPUs (AMD EPYC, Intel Xeon).", "r²SCAN+rVV10 single point on a slab, with a search for lower electronic states (108 atoms): 227 s on 16 vCPUs (AMD EPYC).", "optB88-vdW single point on a slab, with a search for lower electronic states (108 atoms): 95 s on 16 vCPUs (Intel Xeon).", "RPBE single point on a slab, with a search for lower electronic states (108 atoms): 122 s on 16 vCPUs (Intel Xeon).", "rev-vdW-DF2 single point on a slab, with a search for lower electronic states (116 atoms): 1,642 s on 32 vCPUs (Intel Xeon).", "rev-vdW-DF2 force constants of an adsorbate by finite differences in the DFT code, 2 runs (116 atoms): 1,752 to 3,076 s each on 16 vCPUs (Intel Xeon).", "r²SCAN+rVV10 single point on a slab, with a search for lower electronic states (116 atoms): 445 s on 32 vCPUs (AMD EPYC).", "optB88-vdW single point on a slab, with a search for lower electronic states (116 atoms): 224 s on 32 vCPUs (AMD EPYC).", "RPBE single point on a slab, with a search for lower electronic states (116 atoms): 573 s on 32 vCPUs (AMD EPYC)."]}